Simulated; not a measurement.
{"formula": "Ba2CaUO6", "space_group": "C2/m", "property": "point defect", "of": {"defect": "interstitial H"}, "method": {"name": "r²SCAN supercell at one k-point, searched from several starting structures in PBEsol, corrected for its size, and set against HSE06's band edges", "program": "VASP 6.6.1, with our DFT code for the band edges and the permittivity, and pydefect 0.10.1 for the correction"}, "notes": ["Charges from +1 to −1 were calculated, in a supercell of 60 atoms whose images lie 10.6 Å apart. There, at one mean-value k-point, away from Γ, VASP relaxed twelve defect structures with PBEsol, and then, with r²SCAN, the best at each charge that the defect held. A relaxation stops, often at its first step in the second functional, once it is predicted to gain under 4 meV more in the first or 8 meV in the second, and that gain is counted. One that runs out of steps may have up to 50 meV left. The size correction (after Kumagai and Oba) uses a static permittivity of 14.0 to 19.5 by axis.", "The band edges are HSE06's, by our DFT code, 4.1 eV apart. Aligned by the mean electrostatic potential, HSE06's valence-band top lies 0.77 eV below r²SCAN's, and its conduction-band bottom 0.90 eV above r²SCAN's, whose gap is 2.44 eV with the supercell's settings. These values leave out spin–orbit coupling, which narrows the ground state's gap by 0.29 eV. Unless it is said below, a deep level stays put while those edges move, so its depth changes by that edge's shift.", "Only its likeliest places were calculated, so a lower one may have been missed. Only the nearest neighbours are listed, so longer bonds may be left out.", "The remaining notes are on the crystal's structure and ground state.", "Where empty 5f levels set the gap, that in r²SCAN can be far narrower than a hybrid functional's, and we haven't tested it against measurement.", "With spin–orbit coupling a gap in r²SCAN is usually too narrow, so it needn't be nearer the real one than the gap without."], "caution": "Some of these results are doubtful; see the notes after them.", "structure": {"cell": {"a": 10.617, "b": 6.117, "c": 6.193, "beta": 125.52}, "sites": [["Ba", "4i", 0.2502, 0, 0.7431], ["Ca", "2a", 0, 0, 0], ["U", "2d", 0, 0.5, 0.5], ["O", "4i", 0.2652, 0, 0.1902], ["O", "8j", 0.0413, 0.2621, 0.3063]], "relaxed_in": "r²SCAN", "starting_structure": "a calculated one from the Alexandria database"}, "values": {"stable_charges": null, "transition_levels": null, "formation_energy_with_fermi_level_at_valence_band_top_eV": null, "formation_energy_with_fermi_level_in_mid_gap_eV": null}, "ground_state": {"method": "r²SCAN", "program": "our DFT code", "energy_above_hull_meV_per_atom": 0, "magnetic_order": "none"}, "notes_on_the_results": {"notes": ["The defect's levels aren't settled, since at a charge of 0 a run didn't finish or didn't settle.", "The study goes on without counting those runs of the defect, so none of the numbers below is settled. As the Fermi level rises through the gap, the defect's charge goes from +1 to 0. (+1/0) lies 2.94 eV above the valence-band top and 1.18 eV below the conduction-band bottom. A missing state could only deepen the donor level.", "At a charge of +1, it has 1 O at 1.01 Å. At a charge of 0, with one unpaired electron and 78% of the atoms' spin on one U, it has 1 O at 0.99 Å.", "Formation energy, not settled: 0.39 eV with the Fermi level in mid-gap (−1.67 eV at the valence-band top and 1.27 eV at the conduction-band bottom), under the conditions of growth that favour the defect most, with a chemical potential, counted from the element at 0 K, of −0.71 eV for H, in equilibrium with H₂ gas at 1000 K and 1 bar. Steam and other gaseous compounds are counted only as solids at 0 K, so in a crystal that hydrogen reduces easily the true energy is higher. Where the energy is below zero, the defect would form until it had moved the Fermi level. From H₂ gas at 1000 K and 1 bar, whatever else that would form, H⁺ costs −1.67 eV with the Fermi level at the valence-band top.", "At a charge of 0 the defect can capture a hole from the valence-band top, which frees 2.94 eV. Its luminescence isn't settled, since its levels aren't, so these numbers are only for information. The atoms then move, by 1.7 amu^½ Å in mass-weighted distance, and give 0.66 eV to phonons, so the emission peaks at 2.27 eV. Of that relaxation, 0.29 eV is the correction for the cell's size, mostly for the ions' polarisation beyond it. The motion and its forces are only those within the cell. By the forces that set off that motion, the phonons' mean energy is 83 meV, and so the Huang–Rhys factor is 8.1. That makes the band 0.55 eV wide at half its height in the cold, and 0.57 eV at 300 K. The two states' parabolas cross 1.9 eV up, which is the classical barrier to capture without light. Any error in HSE06's gap passes into these energies.", "At a charge of 0 at least one starting structure didn't settle, or rearranged the whole cell, and is left out. Much of the conduction-band bottom lies on U, whose 5f levels r²SCAN misplaces, so the defect's levels are less sure than usual.", "Another form of this crystal is 1 meV per atom lower, so this one may be unstable to a distortion that this supercell can't hold."], "on_the_method": {"known_error": "This sort of defect wasn't checked systematically, but donors' levels deeper than 0.1 eV were 0.4 eV from measured ones on average, and anion vacancies' 0.6 eV; formation energies were 0.5 eV off for Schottky and Frenkel pairs, nearly all in halides, and a like calculation of neutral oxygen vacancies was 0.8 eV off."}}, "run_times": {"this_property": ["Our DFT code, r²SCAN single point (10 atoms, 60 k-points): 7 s on 4 vCPUs (Intel Xeon).", "Our DFT code, HSE06 single point with band energies (10 atoms, 60 k-points, bands at 7 k-points): 62 s on 16 vCPUs (Intel Xeon).", "Our DFT code, r²SCAN single point with band energies (10 atoms, 5×5×5 k-mesh, bands at 4 k-points): 13 s on 4 vCPUs (Intel Xeon).", "Our DFT code, r²SCAN DFPT Γ-point phonons, permittivity and Born charges with their ground state (10 atoms, 108 k-points, 288-point k-mesh for the field's response in a reduced basis, 768-point k-mesh for the sum of the electric susceptibility): 11 min on 16 vCPUs (Intel Xeon).", "pydefect, finite-size charge corrections, 14 runs: 2 to 3 s each on 4 vCPUs (AMD EPYC), summing to 30 s.", "Its runs, timed or not, include those on the perfect crystal, and any on an element, but not those behind its hull of competing phases."]}}